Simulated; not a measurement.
{"formula": "BaSr2Y6O12", "space_group": "P-6", "property": "Raman spectrum", "method": {"name": "harmonic modes at Γ, from force constants, Born charges and Raman tensors by perturbation theory in r²SCAN, with Placzek's formula for a powder's areas at 532 nm and 300 K, off resonance", "program": "The DFT code, with our own scripts for the modes, their symmetries and their areas", "known_error": "In our tests on 40 insulators, half of 110 measured Raman lines were met within 1.4%, and nine in ten within 7%; the line of largest area was the one that is measured strongest in 8 of 10 crystals (whose spectra we took from memory), and no efficiency was set against a measured one."}, "notes": ["Strongest means of largest area. Widths aren't calculated, and a narrow line may stand taller.", "Only a few kinds of bond are examined in naming a mode's motion, so it may also stretch others.", "Stability away from Γ wasn't calculated.", "The remaining notes are on the crystal's structure and ground state.", "The gap in r²SCAN is typically 20 to 30% too narrow, by our tests."], "values": {"lines_allowed_by_symmetry": 32, "strongest_line_cm-1": 152, "strongest_line_percent_of_area": 21, "strongest_line_efficiency_1e-9_per_cm_per_sr": 55, "total_efficiency_1e-9_per_cm_per_sr": 260, "lines": [{"frequency_cm-1": 77, "symmetry": "E′", "area_percent_of_strongest": 12, "kinetic_energy_and_motion": "Ba 51%, Y 23%, Sr 18%"}, {"frequency_cm-1": 94, "symmetry": "E′", "area_percent_of_strongest": 9, "kinetic_energy_and_motion": "O 42%, Ba 24%, Y 21%"}, {"frequency_cm-1": 101, "symmetry": "E″", "area_percent_of_strongest": 5, "kinetic_energy_and_motion": "Y 91%"}, {"frequency_cm-1": 112, "symmetry": "E″", "area_percent_of_strongest": 17, "kinetic_energy_and_motion": "Y 91%"}, {"frequency_cm-1": 112, "symmetry": "A′", "area_percent_of_strongest": 11, "kinetic_energy_and_motion": "Y 82%, O 18%"}, {"frequency_cm-1": 114, "symmetry": "E′", "area_percent_of_strongest": 9, "kinetic_energy_and_motion": "Sr 67%, Y 26%"}, {"frequency_cm-1": 119, "symmetry": "A′", "area_percent_of_strongest": 14, "kinetic_energy_and_motion": "Y 90%"}, {"frequency_cm-1": 152, "symmetry": "E′", "area_percent_of_strongest": 100, "kinetic_energy_and_motion": "O 59%, Y 31%"}, {"frequency_cm-1": 155, "symmetry": "A′", "area_percent_of_strongest": 14, "kinetic_energy_and_motion": "O 94%"}, {"frequency_cm-1": 204, "symmetry": "A′", "area_percent_of_strongest": 2, "kinetic_energy_and_motion": "Y 78%, O 22%"}, {"frequency_cm-1": 204, "symmetry": "E′", "area_percent_of_strongest": 3, "kinetic_energy_and_motion": "Sr 49%, Y 41%"}, {"frequency_cm-1": 213, "symmetry": "A′", "area_percent_of_strongest": 2, "kinetic_energy_and_motion": "Y 76%, O 24%"}, {"frequency_cm-1": 220, "symmetry": "E′", "area_percent_of_strongest": 8, "kinetic_energy_and_motion": "Y 67%, Sr 18%"}, {"frequency_cm-1": 269, "symmetry": "E′", "area_percent_of_strongest": 59, "kinetic_energy_and_motion": "Y 62%, O 30%"}, {"frequency_cm-1": 278, "symmetry": "E′", "area_percent_of_strongest": 6, "kinetic_energy_and_motion": "O 50%, Y 44%"}, {"frequency_cm-1": 283, "symmetry": "E″", "area_percent_of_strongest": "<1", "kinetic_energy_and_motion": "O 94%; stretches Y–O"}, {"frequency_cm-1": 307, "symmetry": "E′", "area_percent_of_strongest": "<1", "kinetic_energy_and_motion": "O 83%, Y 16%; stretches Y–O"}, {"frequency_cm-1": 310, "symmetry": "E″", "area_percent_of_strongest": 59, "kinetic_energy_and_motion": "O 94%; stretches Y–O"}, {"frequency_cm-1": 317, "symmetry": "A′", "area_percent_of_strongest": 1, "kinetic_energy_and_motion": "O 84%, Y 16%; stretches Y–O"}, {"frequency_cm-1": 341, "symmetry": "E′", "area_percent_of_strongest": 2, "kinetic_energy_and_motion": "O 96%; stretches Y–O"}, {"frequency_cm-1": 349, "symmetry": "A′", "area_percent_of_strongest": 4, "kinetic_energy_and_motion": "O 95%; stretches Y–O"}, {"frequency_cm-1": 359, "symmetry": "E″", "area_percent_of_strongest": 11, "kinetic_energy_and_motion": "O 99%; stretches Y–O"}, {"frequency_cm-1": 389, "symmetry": "A′", "area_percent_of_strongest": 29, "kinetic_energy_and_motion": "O 84%, Y 16%"}, {"frequency_cm-1": 409, "symmetry": "E′", "area_percent_of_strongest": 1, "kinetic_energy_and_motion": "O 96%; stretches Y–O"}, {"frequency_cm-1": 411, "symmetry": "E″", "area_percent_of_strongest": 34, "kinetic_energy_and_motion": "O 95%; stretches Y–O"}, {"frequency_cm-1": 427, "symmetry": "E′", "area_percent_of_strongest": 20, "kinetic_energy_and_motion": "O 98%; stretches Y–O"}, {"frequency_cm-1": 458, "symmetry": "A′", "area_percent_of_strongest": 21, "kinetic_energy_and_motion": "O 86%; stretches Y–O"}, {"frequency_cm-1": 489, "symmetry": "A′", "area_percent_of_strongest": 8, "kinetic_energy_and_motion": "O 96%"}, {"frequency_cm-1": 500, "symmetry": "A′", "area_percent_of_strongest": "<1", "kinetic_energy_and_motion": "O 87%"}, {"frequency_cm-1": 548, "symmetry": "E′", "area_percent_of_strongest": "<1", "kinetic_energy_and_motion": "O 93%; stretches Y–O"}, {"frequency_cm-1": 585, "symmetry": "A′", "area_percent_of_strongest": 1, "kinetic_energy_and_motion": "O 99%; stretches Y–O"}, {"frequency_cm-1": 603, "symmetry": "E′", "area_percent_of_strongest": 2, "kinetic_energy_and_motion": "O 94%; stretches Y–O"}], "optical_modes_by_where_symmetry_allows_them": {"Raman": "12A′ + 6E″", "infrared": "8A″", "Raman and infrared": "14E′"}, "mean_electronic_permittivity": 3.91}, "structure": {"cell": {"a": 10.29, "c": 3.437}, "sites": [["Ba", "1a", 0, 0, 0], ["Sr", "1c", "1/3", "2/3", 0], ["Sr", "1f", "2/3", "1/3", 0.5], ["Y", "3j", 0.3481, 0.0016, 0], ["Y", "3k", 0.0022, 0.6552, 0.5], ["O", "3j", 0.1153, 0.806, 0], ["O", "3j", 0.5219, 0.3932, 0], ["O", "3k", 0.1232, 0.5197, 0.5], ["O", "3k", 0.2798, 0.1011, 0.5]], "relaxed_in": "r²SCAN", "starting_structure": "a calculated one from the Materials Project"}, "ground_state": {"method": "r²SCAN", "program": "dft", "energy_above_hull_meV_per_atom": 16, "magnetic_order": "none"}, "notes_on_the_results": {"notes": ["For the three strongest lines, the sites with at least 15% of the kinetic energy are: O1 (35%), O4 (22%) and Y2 (17%) in the E′ line at 152 cm⁻¹; O4 (42%), O2 (29%) and O3 (17%) in the E″ line at 310 cm⁻¹; Y2 (44%), Y1 (18%) and O1 (18%) in the E′ line at 269 cm⁻¹. An element's sites are numbered in the structure's order.", "Polar modes are given at their transverse frequencies, with only the Raman area that is scattered within about 15 cm⁻¹ of those. Their longitudinal and oblique waves scatter at other frequencies, up to 614 cm⁻¹, and are left out of the lines, the total and the shares."]}, "run_times": {"this_property": ["r²SCAN DFPT Γ-point phonons, permittivity and Born charges with their ground state (21 atoms, 63 k-points, further k-points of its own for the field's response): 71 s on 16 vCPUs (AMD EPYC).", "r²SCAN DFPT Raman tensors and χ⁽²⁾ with their ground state (21 atoms, 20 k-points, 72-point k-mesh for the density and further k-points of its own for the field's response): 1.8 min on 16 vCPUs (Intel Xeon).", "Together these used 47 vCPU-minutes."]}}